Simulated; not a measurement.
{"property": "capture of carriers at a defect's level", "host": "wurtzite GaN", "formula": "GaN", "space_group": "P6_3mc", "defect": "As on a site of N next to Cd on a site of Ga", "symbol": "As_N–Cd_Ga", "level": "(+1/0)", "series": ["Capture at the levels of As_N–Cd_Ga in wurtzite GaN", "Capture at the (+1/0) level of As_N in wurtzite GaN, alone and with a neighbouring defect", "Capture at the (+1/0) level of Cd_Ga in wurtzite GaN, alone and with a neighbouring defect"], "method": "Every value is calculated by DFT, and not measured, in our plane-wave PAW DFT code. Each is under its method's name: the screened hybrid HSE06; DD-r²SCAN, which is r²SCAN with a share of 1/ε∞ = 0.184 of unscreened exact exchange; the middle-range hybrid HISS; or plain r²SCAN, whose gap is too narrow. The cell has 156 sites, on r²SCAN's lattice, with one mean-value k-point and smooth cutoffs centred on 480 eV (HSE06 and HISS) and 510 eV (DD-r²SCAN and r²SCAN). Each charge's start came from a search of many sites, shapes and spins in r²SCAN and HSE06, on an earlier build. HSE06 relaxed those starts. To find two states that a downhill path joins, one charge's structure is then given the other charge and relaxed. Each method relaxed both states at those spins, and followed each along the line through the minima, with closed shells kept unpolarised. Lower electronic states were searched for at both minima's structures, and not at the other points. The points take a looser SCF tolerance than the default, which moved a test's energy by under 0.2 meV. Where the carrier leaves its orbital on the defect, the difference of the two curves is extended as a straight line. Levels have Kumagai and Oba's correction (Phys. Rev. B 89, 195205), and count from that method's own band edges. The ions beyond the cell are added, as a second vibration that a point charge displaces, to the relaxation energies, Huang–Rhys factors, light, barriers and cross-sections. Cross-sections follow Alkauskas, Yan and Van de Walle (Phys. Rev. B 90, 075202), on each method's anharmonic curves. All take HSE06's electron–phonon coupling with the bands within 26 meV of the edge, uncorrected for the cell's charge, and a point charge's Sommerfeld factor at HSE06's harmonic mean mass. That analysis is by our own code. There is no spin–orbit coupling, dispersion term, vibrational entropy or narrowing of the gap by vibrations.", "lab_check": {"result": "This kind missed most of the marks that were set before it was compared with measurements. Only its levels passed. The figures are HSE06's, mostly for Si, Ge and GaN, and no gate oxide or silicon nitride was checked.", "levels": "Passed in HSE06 and DD-r²SCAN, and missed in the other two. 55 of 57 were found, and missed by 0.13 eV on average (10% of the gap), and by up to 0.67. DD-r²SCAN's missed by 0.13, HISS's by 0.18 and r²SCAN's by 0.28. Differences within a host missed by 0.14 eV, which is 90% of their mean size, though those over 0.2 eV had the right sign in 93% of pairs. The only three in oxides (Ga₂O₃ and ZnO) were all about 0.4 eV too shallow (34 to 71% of their depth). HSE06's gaps of GaN and AlN are 8% too narrow, and the other hybrids' 5 to 16% too wide. Oxides' gaps may be further off.", "relaxation_energies": "Missed. 20 were too large by 0.17 eV on average (53% of the measured mean), as an offset and not a factor, and the other hybrids' were larger still. In GaN about 0.07 eV of that comes from how the measured ones are defined. Changes within a host were good to 28%, and those over 0.1 eV had the right sign in 96% of pairs. Ten phonon energies were 37% too low, largely as they leave out the ions beyond the cell.", "light": "Missed. All 16 energies were too low, by 0.45 eV on average (17%; DD-r²SCAN's missed by 12% and HISS's by 11%) and by up to 1.3 in ZnO, though changes over 0.2 eV within a host all had the right sign. Ten widths in GaN were within 11% on average, but their order was unreliable.", "cross_sections": "Missed badly. 30 of 44 got a value. The 16 that release under three times their relaxation energy were off by a median factor of 10, and by up to 10⁵. The other 14 were off by a median factor of about 6,000, and by up to 10¹⁰ or more, nearly all too low, as were all 7 at attractive centres.", "barriers": "Missed. The cross-sections' own had a value for only 11, which missed by 0.02 eV on average, or as much as their size. Of the 16 classical barriers on the curves, 8 were under 0.1 eV, and the rest were 0.12 to 2.3 eV. So a high barrier or a small cross-section here doesn't show that the real capture is slow."}, "known_error": "A random sample, of 69 levels of 25 defects, was repeated in HSE06 in a cell about twice as large, at one k-point. In gaps over 2 eV the levels moved by 0.3% of the gap on average, the relaxation energies by 1.5% of their mean and the barriers by 5% of theirs. In narrower gaps those were 1.3%, 7% and 27%, the last mostly in a few cases. Cross-sections typically moved under twofold, but at worst by over 10⁵ (in Ge). By the later, fuller set of those repeats, about one in nine distances between the minima, and one in seven Huang–Rhys factors, moved by 10% or more. Searching 26 crossings in all coordinates changed their barriers by about 20% of their mean, and lowered 5 by over 0.1 eV. In a small cell, VASP's HSE06 repeated 172 sums of the two relaxation energies to 0.3% of their mean in the wider gaps, and to 0.5% in the narrower. In one more it ended in another electronic state, and was 55% higher. A barrier that rests on an extended curve is rough. Searching 61 defects again, with three times the random moves, found a lower state at 7 of their 183 stable charges (4%).", "definitions": "Q is the mass-weighted distance along the straight line from the higher charge's minimum (x = 0) to the lower's (x = 1). A charge's relaxation energy is its energy at the other's structure above its own minimum. Its phonon energy is from the cell's curvature along Q about that minimum, and its Huang–Rhys factor counts the phonons in its relaxation. A barrier on the curves is the least classical energy at which the two states meet, with the carrier at its band's edge. Tunnelling or a crossing off the line can make a real activation energy far lower, and a repulsive centre's field adds to it. Marcus's is (released − λ)²/4λ, for the mean relaxation energy λ, where the two are within twofold. A capture is inverted if it releases more than the final charge's relaxation energy. Light's energies are vertical ones, between the level and that band's edge. They're given where they lie in the gap and both charges keep the carrier on the defect, and don't show that it glows. A width is at half height, for a Gaussian. It takes one vibration along the line for all those in the cell, and so is narrower than they would give wherever soft and stiff ones both take part. A cross-section is for direct capture by many phonons alone, into one final structure, and is the coefficient over √(3kT/m), with the density-of-states mass. It leaves out capture through excited or hydrogen-like states, other vibrations, Auger capture and light, so a real one can be far larger. The carrier is taken to be in its band, though many oxides trap holes by themselves. A host's atom between the sites, with an empty site beside it, has sometimes just swung aside by about 1 Å, with its bonds whole. A small v is a vacancy.", "band_gap_eV": {"HSE06": 3.21, "DD-r²SCAN": 3.69, "HISS": 4.06, "r²SCAN": 2.36}, "level_above_valence_band_eV": {"HSE06": 0.51, "DD-r²SCAN": 0.62, "HISS": 0.63, "r²SCAN": 0.17}, "distance_between_the_minima_u½Å": {"HSE06": 1.19, "DD-r²SCAN": 1.16, "HISS": 1.19, "r²SCAN": 1.05}, "longest_move_of_an_atom_Å": {"HSE06": 0.05, "DD-r²SCAN": 0.05, "HISS": 0.05, "r²SCAN": 0.04}, "part_of_each_relaxation_energy_from_ions_beyond_the_cell_eV": 0.14, "states": [{"charge": 1, "net_spin_μB": 0, "structure_in_HSE06": "One Cd lies 0.52 Å from a 4-fold site of Ga, with 4 N at 2.12 to 2.63 Å and 1 As at 2.48 Å. One As lies on a 4-fold site of N, with 3 Ga at 2.31 Å and 1 Cd at 2.48 Å. Those two atoms are 2.48 Å apart.", "relaxation_energy_eV": {"HSE06": 0.32, "DD-r²SCAN": 0.31, "HISS": 0.35, "r²SCAN": 0.26}, "phonon_energy_meV": {"HSE06": 32, "DD-r²SCAN": 32, "HISS": 35, "r²SCAN": 30}, "Huang_Rhys_factor": {"HSE06": 7.0, "DD-r²SCAN": 6.8, "HISS": 7.6, "r²SCAN": 5.4}}, {"charge": 0, "net_spin_μB": 1, "structure_in_HSE06": "One Cd lies 0.48 Å from a 4-fold site of Ga, with 4 N at 2.14 to 2.72 Å and 1 As at 2.46 Å. One As lies on a 4-fold site of N, with 3 Ga at 2.28 Å and 1 Cd at 2.46 Å. Those two atoms are 2.46 Å apart.", "relaxation_energy_eV": {"HSE06": 0.34, "DD-r²SCAN": 0.33, "HISS": 0.37, "r²SCAN": 0.28}, "phonon_energy_meV": {"HSE06": 34, "DD-r²SCAN": 34, "HISS": 37, "r²SCAN": 32}, "Huang_Rhys_factor": {"HSE06": 7.2, "DD-r²SCAN": 7.0, "HISS": 7.8, "r²SCAN": 5.8}}], "electron_capture": {"reaction": "As_N–Cd_Ga(+1) + e⁻ → As_N–Cd_Ga(0)", "centre": "attractive", "energy_released_eV": {"HSE06": 2.71, "DD-r²SCAN": 3.07, "HISS": 3.43, "r²SCAN": 2.2}, "barrier_on_the_curves_eV": {"HSE06": "over 2.5", "DD-r²SCAN": "over 2.5", "HISS": "over 2.5", "r²SCAN": "over 2.5"}, "Marcus's_barrier_eV": {"HSE06": "over 2.5", "DD-r²SCAN": "over 2.5", "HISS": "over 2.5", "r²SCAN": "over 2.5"}, "emitted_light_eV": {"HSE06": 2.37, "DD-r²SCAN": 2.74, "HISS": 3.06, "r²SCAN": 1.92}, "its_width_at_0_K_eV": {"HSE06": 0.33, "DD-r²SCAN": 0.33, "HISS": 0.35, "r²SCAN": 0.31}, "absorbed_light_that_frees_the_carrier_eV": {"HSE06": 3.03, "DD-r²SCAN": 3.38, "HISS": 3.78}, "doubts_on_the_cross_section": "In HSE06 the capture releases over three times its relaxation energy, where one vibration gives far too little, and other routes usually take over. The coupling along the line is very weak, as it is where symmetry forbids it, so other vibrations, or a band just past the edge, may carry the capture. An attractive centre often captures much faster through its hydrogen-like states.", "direct_multiphonon_cross_section_at_300_K_cm²": {"HSE06": "under 1e-24", "DD-r²SCAN": "under 1e-24", "HISS": "under 1e-24", "r²SCAN": "under 1e-24"}, "in_HSE06": {"coupling_eV_per_u½Å": 0.0005, "coupling_taken_at": "As_N–Cd_Ga(0)", "Sommerfeld_factor_at_300_K": 7.4}}, "hole_capture": {"reaction": "As_N–Cd_Ga(0) + h⁺ → As_N–Cd_Ga(+1)", "centre": "neutral", "energy_released_eV": {"HSE06": 0.51, "DD-r²SCAN": 0.62, "HISS": 0.63, "r²SCAN": 0.17}, "barrier_on_the_curves_eV": {"HSE06": 0.03, "DD-r²SCAN": 0.09, "HISS": 0.06, "r²SCAN": 0.01}, "Marcus's_barrier_eV": {"HSE06": 0.02, "DD-r²SCAN": 0.07, "HISS": 0.05, "r²SCAN": 0.01}, "emitted_light_eV": {"HSE06": 0.19, "DD-r²SCAN": 0.31, "HISS": 0.28}, "absorbed_light_that_frees_the_carrier_eV": {"HSE06": 0.84, "DD-r²SCAN": 0.95, "HISS": 1.0, "r²SCAN": 0.45}, "doubts_on_the_cross_section": "The coupling along the line is very weak, as it is where symmetry forbids it, so other vibrations, or a band just past the edge, may carry the capture. With the coupling at As_N–Cd_Ga(0) instead, HSE06 gives 8.3e-19 cm².", "direct_multiphonon_cross_section_at_300_K_cm²": {"HSE06": 1.7e-17, "DD-r²SCAN": 6.1e-18, "HISS": 9.4e-18, "r²SCAN": 1.9e-17}, "its_range_among_the_hybrids_in_decades": 0.4, "in_HSE06": {"coupling_eV_per_u½Å": 0.0021, "coupling_taken_at": "As_N–Cd_Ga(+1)", "Sommerfeld_factor_at_300_K": 1.0, "coefficient_at_300_K_cm³_per_s": 1.7e-10, "cross_section_cm²": {"150 K": 2.1e-17, "450 K": 1.6e-17}, "its_activation_energy_near_300_K_eV": -0.01}}, "agreement_between_methods": {"the_level_lies": {"in the gap's lower half": "HSE06, DD-r²SCAN, HISS and r²SCAN"}, "the_lower_barrier_on_the_curves_is": {"the hole's": "HSE06, DD-r²SCAN, HISS and r²SCAN"}, "the_electron's_capture_is": {"inverted": "HSE06, DD-r²SCAN, HISS and r²SCAN"}, "the_hole's_capture_is": {"inverted": "HSE06, DD-r²SCAN and HISS", "not inverted": "r²SCAN"}, "range_of_λ_among_the_hybrids_as_percent_of_its_mean": 12}, "atoms_in_HSE06": {"orbital_that_takes_the_carrier": "By Löwdin's projections at x = 0.5 and one k-point, which can make like atoms differ, it has 46% on As1 (mostly p), 7% on N1 (mostly p), 7% on N2 (mostly p) and 7% on N3 (mostly p), and 5% on the half of the atoms that is furthest from the defect.", "bonds_and_near_distances_that_change_most_Å_from_+1_to_0": ["N4–Cd1 2.630 → 2.718", "N4–Ga5 2.011 → 1.977", "Ga1–As1 2.309 → 2.276", "Ga3–As1 2.310 → 2.277", "Ga2–As1 2.309 → 2.276", "Ga4–N1 1.958 → 1.927"], "columns": "atom | place at x = 0, in Å from the defect's middle | move to x = 1, in Å | moments at x = 0 and 1, in μB | Bader charges likewise", "nearest_atoms": ["Cd1 | 0.00 0.00 -1.24 | 0.00 0.00 0.04 | 0.00 0.11 | 0.92 0.91", "As1 | 0.00 0.00 1.24 | 0.00 0.00 0.02 | 0.00 0.40 | -0.51 -0.75", "N1 | -1.82 -1.05 -1.42 | -0.01 -0.01 -0.04 | 0.00 0.07 | -1.58 -1.62", "N2 | 1.83 -1.05 -1.42 | 0.01 -0.01 -0.04 | 0.00 0.07 | -1.58 -1.62", "N3 | 0.01 2.11 -1.42 | 0.00 0.01 -0.04 | 0.00 0.07 | -1.58 -1.62", "Ga1 | -1.92 -1.10 1.92 | 0.03 0.02 0.03 | 0.00 0.02 | 1.52 1.51", "Ga2 | 0.00 2.21 1.92 | 0.00 -0.04 0.03 | 0.00 0.02 | 1.52 1.51", "Ga3 | 1.91 -1.10 1.92 | -0.03 0.02 0.03 | 0.00 0.02 | 1.52 1.50", "N4 | 0.01 0.01 -3.87 | 0.00 0.00 -0.04 | 0.00 0.01 | -1.68 -1.69", "Ga4 | -1.66 -0.95 -3.37 | 0.01 0.01 -0.01 | 0.00 0.01 | 1.68 1.68", "Ga5 | 0.01 0.01 -5.88 | 0.00 0.00 -0.01 | 0.00 0.00 | 1.68 1.68"]}, "curves_in_HSE06": {"columns": "x | Q in u½Å | the cell's energy in eV above its own minimum, of As_N–Cd_Ga(+1) | of As_N–Cd_Ga(0). Brackets mark a point that the curve leaves out, as one charge's electrons are changing their state there or before it, and a dash one that wasn't obtained.", "points": ["-3.88 | -4.60 | 2.597 | 4.348", "-2.83 | -3.37 | 1.397 | 2.727", "-1.85 | -2.20 | 0.598 | 1.527", "-0.89 | -1.06 | 0.140 | 0.682", "0.00 | 0.00 | 0.000 | 0.192", "0.25 | 0.30 | 0.011 | 0.108", "0.50 | 0.59 | 0.044 | 0.048", "0.75 | 0.89 | 0.099 | 0.012", "1.00 | 1.19 | 0.175 | 0.000", "1.85 | 2.19 | 0.592 | 0.142", "2.74 | 3.26 | 1.273 | 0.603", "3.65 | 4.33 | (2.150) | 1.400", "4.61 | 5.47 | – | 2.579"]}, "host_crystal": {"primitive_cell_Å": ["3.1839 0.0000 0.0000", "-1.5920 2.7574 0.0000", "0.0000 0.0000 5.1846"], "supercell_matrix": [[3, -1, 1], [-2, -3, 2], [1, -2, -2]], "nearest_image_Å": 12.6, "means_over_directions_in_r²SCAN": {"optical_permittivity": 5.43, "static_permittivity": 9.95, "mean_longitudinal_optical_phonon_meV": 91}, "masses_of_one_band_and_valley_in_HSE06": {"electron": {"density_of_states": 0.2, "harmonic_mean": 0.2}, "hole": {"density_of_states": 1.4, "harmonic_mean": 0.51}}}, "run_times": ["HSE06 relaxation and search for lower electronic states in our DFT code, 3 runs (156 atoms): 27 to 38 s each on one H100.", "HSE06 in our DFT code: both charges' relaxations, the points of both curves, and the searches for lower electronic states (156 atoms): 236 s on one H100.", "HSE06 relaxation of the perfect supercell, and band edges in the primitive cell, in our DFT code (156 atoms): 19 s on one H200.", "HSE06 electron–phonon couplings with the band edges in our DFT code (156 atoms): 125 s on one H100.", "DD-r²SCAN in our DFT code: both charges' relaxations, the points of both curves, and the searches for lower electronic states (156 atoms): 307 s on one H100.", "DD-r²SCAN relaxation of the perfect supercell, and band edges in the primitive cell, in our DFT code (156 atoms): 17 s on one H200.", "HISS in our DFT code: both charges' relaxations, the points of both curves, and the searches for lower electronic states (156 atoms): 353 s on one H100.", "HISS relaxation of the perfect supercell, and band edges in the primitive cell, in our DFT code (156 atoms): 28 s on one H200.", "r²SCAN in our DFT code: both charges' relaxations, the points of both curves, and the searches for lower electronic states (156 atoms): 1,097 s on 32 vCPUs (Intel Xeon 6975P-C).", "r²SCAN relaxation of the perfect supercell, and band edges in the primitive cell, in our DFT code (156 atoms): 12 s on one H200."]}